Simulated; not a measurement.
{"material": "amorphous Ti₈₄Pb₈W₈ oxide", "nominal_atomic_percent": {"O": 66.67, "Pb": 2.67, "Ti": 28.0, "W": 2.67}, "how_its_cells_were_made": "The learned potential PET-MAD-S 1.6 cooled 6 melts of about 100 atoms (starting temperature 2800 to 3400 K) at 63 to 75 K/ps, with its pressure corrected to DFT's, to 45% of their starting temperature, and then to 300 K in a few ps. VASP, in r²SCAN+rVV10 without spin, then relaxed each glass's atoms and volume at 0 K. Springs kept the hot anions from pairing. So fast a quench leaves more disorder than a real glass has, and the composition may really crystallise or unmix.", "cell": "Number 3 of 6. One cell's values scatter about the glass's.", "atoms_in_the_cell": {"O": 67, "Pb": 2, "Ti": 28, "W": 3}, "structure": {"method": "A learned potential's quench, last relaxed in r²SCAN+rVV10 by our DFT code.", "cubic_cell_side_angstrom": 10.501, "positions_angstrom": {"O": [[4.26, 5.45, 5.36], [0.47, 6.31, 9.65], [7.36, 9.45, 5.56], [1.09, 7.33, 7.25], [5.37, 0.84, 6.31], [4.76, 9.29, 4.46], [4.11, 5.71, 0.5], [8.32, 6.24, 9.19], [2.76, 0.7, 3.23], [2.44, 4.55, 3.49], [6.39, 6.93, 5.79], [9.64, 8.42, 4.34], [4.93, 3.83, 7.56], [3.58, 9.44, 1.8], [6.05, 3.53, 4.37], [1.58, 6.91, 5.01], [9.15, 7.03, 6.34], [2.01, 6.58, 1.46], [2.54, 1.11, 0.58], [5.13, 0.75, 0.56], [6.89, 9.33, 0.13], [0.71, 0.6, 8.72], [2.95, 1.51, 7.75], [6.67, 7.8, 3.52], [7.47, 1.82, 1.38], [5.5, 7.55, 1.32], [3.68, 2.7, 5.17], [0.06, 8.61, 8.98], [10.45, 9.82, 6.67], [5.58, 6.16, 8.25], [2.24, 4.39, 6.55], [7.41, 4.68, 6.95], [8.82, 0.33, 10.02], [3.78, 8.05, 9.79], [8.65, 3.57, 9.44], [9.72, 5.11, 0.87], [8.28, 5.79, 4.25], [8.95, 3.32, 3.17], [6.04, 4.54, 10.14], [10.48, 6.15, 2.82], [0.75, 3.17, 8.42], [2.57, 9.32, 8.04], [1.22, 9.02, 2.9], [0.15, 4.74, 5.16], [5.66, 1.05, 3.23], [5.1, 5.65, 3.11], [0.75, 3.12, 0.27], [7.0, 4.21, 2.09], [8.35, 8.71, 8.19], [9.43, 8.2, 1.38], [6.61, 1.5, 9.05], [2.93, 6.14, 8.41], [7.95, 9.78, 2.62], [3.38, 7.48, 3.39], [4.24, 3.02, 2.26], [0.87, 1.84, 6.08], [1.57, 8.57, 0.26], [10.03, 0.61, 4.1], [3.25, 3.44, 9.63], [3.95, 7.6, 6.28], [10.05, 5.04, 7.61], [0.11, 0.38, 1.56], [7.6, 6.42, 1.51], [7.64, 1.43, 4.7], [8.64, 0.83, 7.36], [9.22, 3.1, 6.1], [2.01, 9.59, 5.44]], "Pb": [[0.67, 2.47, 2.67], [5.31, 8.55, 8.04]], "Ti": [[9.22, 1.31, 5.64], [7.39, 4.74, 8.9], [4.27, 3.97, 3.89], [7.88, 7.85, 4.93], [2.69, 6.35, 6.51], [1.97, 7.86, 8.99], [7.36, 8.31, 1.62], [5.87, 5.6, 1.4], [1.75, 10.02, 1.32], [0.16, 6.86, 1.03], [6.14, 0.15, 4.84], [5.0, 7.21, 4.36], [7.1, 2.61, 3.17], [9.79, 9.77, 2.84], [1.78, 6.16, 3.29], [4.31, 2.28, 6.76], [9.66, 7.09, 8.22], [2.98, 9.43, 3.81], [3.66, 7.68, 1.04], [4.17, 1.24, 2.06], [4.23, 4.95, 9.36], [1.74, 0.17, 7.17], [10.25, 4.37, 9.67], [8.96, 5.13, 5.8], [0.51, 8.36, 5.6], [8.68, 5.05, 2.49], [5.71, 5.37, 6.62], [1.94, 2.2, 9.69]], "W": [[0.65, 3.59, 6.61], [9.45, 10.14, 8.5], [6.89, 0.74, 0.07]]}}, "density": {"method": "The volume that VASP's r²SCAN+rVV10 gave after the learned potential's quench.", "known_error": "It was 4% from the measured density (root mean square) in 45 oxide glasses and dense films.", "g_per_cm3": 4.84}, "thermal_conductivity": {"method": "Calculated by the harmonic theory of Allen and Feldman, in r²SCAN+rVV10 without spin, by our plane-wave PAW DFT code. That relaxed the cell's atoms again at its volume, to 0.003 eV/Å, and found its force constants by perturbation theory, at 500 eV and Γ. They were interpolated to 4×4×4 wavevectors, with the long-ranged forces of the Born charges. A mode's diffusivity sums its couplings to the others by the heat flux, and we gave that sum's delta function a Gaussian's standard deviation of 1.2 meV, which is four spacings of the lower half of the modes. The modes have Bose–Einstein statistics, and the structure is frozen at every temperature. Anharmonicity, the long free paths of sound waves, any electrons' heat and a film's interfaces are left out.", "known_error": "It usually reads low, and it failed its check on films. For about 55 bulk oxide glasses at room temperature, it gave a median 0.8 of the measured value, and 0.65 to 1.1 for eight in ten. About a quarter of those were measured as diffusivities, which we multiplied by our own heat capacities. For 19 oxide and nitride films the median was 0.8 too, but that range was 0.5 to 1.6, and it predicted the changes between one laboratory's films no better than assuming none. In–Zn and In–Ga–Zn oxides read 0.45 to 0.75, and no oxide of Hf or Zr could be checked. Other temperatures are nearly unchecked, and the cold values can be much lower still, as Si₃N₄'s was at 100 K.", "at_300_k_w_per_m_k": 1.01, "along_x_y_and_z_at_300_k_w_per_m_k": [1.05, 0.993, 0.99], "by_temperature_w_per_m_k": {"100 K": 0.433, "150 K": 0.65, "200 K": 0.812, "250 K": 0.929, "300 K": 1.01, "400 K": 1.12, "500 K": 1.18, "600 K": 1.21}}, "dielectric_response": {"method": "Perturbation theory in r²SCAN+rVV10 by our DFT code, on a shifted 2×2×2 mesh, with the ions' part from the harmonic modes at Γ. One soft mode can dominate that part in a cell.", "known_error": "These weren't themselves checked against measurements. In 356 oxide cells both constants were a median 2% above those of a method in VASP, whose static constant erred by about 25% against measured oxides. That one was 1.6 to 1.8 times too high for five of nine films with much La or Zr, and only 0.4 to 0.6 of the four highest measured constants, those of Nb₂O₅, SrTa₂O₆, LaLuO₃ and a bismuth borate.", "electronic_dielectric_constant": 5.63, "static_dielectric_constant": 30.1, "mean_born_charges_e": {"O": -2.62, "Pb": 3.44, "Ti": 5.33, "W": 6.51}}, "run_times": ["r²SCAN+rVV10 relaxation, perturbation theory with a field and Allen–Feldman sums in our DFT code (100 atoms): 520 s on 16 vCPUs (AMD EPYC)."]}